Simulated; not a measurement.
{"formula": "Zn2InSb2", "space_group": "I4/mmm", "property": "electric field gradients and quadrupole couplings", "method": {"name": "r²SCAN+rVV10", "program": "dft", "known_error": "In our tests on 74 crystals, 83 quadrupole couplings of various elements lay typically 10% from the measured ones, and within 25% four times in five, though small ones can be far off."}, "notes": ["The gradients are for atoms at rest. Vzz is the tensor's principal value of largest size. A coupling is the size of eQVzz/h, for the isotope's tabulated quadrupole moment Q (Stone, IAEA, INDC(NDS)-0833, 2021).", "Spin–orbit coupling is left out, which can move the gradients at and beside In and Sb. In our tests it moved some heavy elements' by next to nothing, and Bi's in Bi₂Se₃ by over half."], "caution": "Some of these results are doubtful; see the notes after them.", "structure": {"cell": {"a": 4.001, "c": 15.316}, "sites": [["Zn", "4d", 0, 0.5, 0.25], ["In", "2a", 0, 0, 0], ["Sb", "4e", 0, 0, 0.3704]], "relaxed_in": "r²SCAN+rVV10", "starting_structure": "a calculated one from the Alexandria database"}, "values": {"sites": {"Zn": {"Vzz_1e21_V_per_m2": -1.07, "asymmetry": 0.0, "isotope": "67Zn", "quadrupole_coupling_size_MHz": 3.15, "highest_NQR_line_MHz": 0.944}, "In": {"Vzz_1e21_V_per_m2": 0.89, "asymmetry": 0.0, "isotope": "115In", "quadrupole_coupling_size_MHz": 16.6, "highest_NQR_line_MHz": 2.76}, "Sb": {"Vzz_1e21_V_per_m2": -3.74, "asymmetry": 0.0, "Vzz_axis": "along c", "isotope": "121Sb", "quadrupole_coupling_size_MHz": 49.2, "highest_NQR_line_MHz": 14.8}}}, "ground_state": {"method": "r²SCAN+rVV10", "program": "dft", "energy_above_hull_meV_per_atom": 139, "magnetic_order": "none"}, "notes_on_the_results": {"notes": ["By Löwdin's projections, Sb's p orbital along the axis of Vzz holds 1.35 electrons, and the two across it 1.29 each on average. These counts move charge from anions to cations, so they compare only between sites with like neighbours, and to about 0.03 electron. In our tests an imbalance of under 0.2 electron followed the gradient poorly.", "At Zn and In, a coarser mesh of k-points may change the gradient by up to a quarter, or by 0.04 × 10²¹ V/m² where it is small."]}, "run_times": {"this_property": ["r²SCAN+rVV10 single point with electric field gradients (5 atoms, 3,087 k-points): 14 s on 16 vCPUs (Intel Xeon).", "r²SCAN+rVV10 single point with electric field gradients (5 atoms, 1,728 k-points): 32 s on 4 vCPUs (Intel Xeon).", "r²SCAN+rVV10 single point (5 atoms, 800 k-points): 18 s on 4 vCPUs (Intel Xeon).", "Together these used 7.1 vCPU-minutes."]}}